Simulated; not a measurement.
{"formula": "ScInSnF6", "space_group": "P3m1", "property": "infrared spectrum", "method": {"name": "r²SCAN+rVV10, from the harmonic vibrations at Γ and the Born charges, with the response to a field in r²SCAN", "program": "dft", "known_error": "In our tests of r²SCAN on 200 measured infrared and Raman lines of 41 crystals, half of the frequencies were within 1.6% and nine in ten within 7%, soft ones worst, but no intensity was compared with a measurement."}, "notes": ["By symmetry, the optical modes are 6A1 + 8E, seen in both Raman and infrared spectra; and 2A2, seen in neither.", "Only a few kinds of bond are examined in naming a mode's motion, so it may also stretch others.", "The lines are at their harmonic, transverse frequencies. Stability away from Γ wasn't calculated. Intensities are areas, averaged over directions and for a mole of the formula as it's written. A relative one has the largest as 100, and is null where symmetry forbids the line. Brackets give the direction of the field that is absorbed. Only the main shares of the kinetic energy are given.", "The values leave out spin–orbit coupling.", "The remaining notes are on the crystal's structure and ground state.", "The gap of a halide in r²SCAN+rVV10 is typically 25 to 35% too narrow, by our tests.", "With spin–orbit coupling a gap in r²SCAN+rVV10 is usually too narrow, so it needn't be nearer the real one than the gap without."], "caution": "Some of these results are doubtful; see the notes after them.", "values": {"infrared_active_lines": 14, "strongest_line_cm-1": 456, "its_intensity_km_per_mol": 1362, "total_intensity_km_per_mol": 3636, "highest_polar_longitudinal_frequency_cm-1": 568, "lines": [{"frequency_cm-1": 29, "symmetry": "A2", "relative_intensity": null, "raman_active": false, "kinetic_energy": "F 100%"}, {"frequency_cm-1": 39, "symmetry": "E (⊥ c)", "relative_intensity": 15, "raman_active": true, "kinetic_energy": "F 71%, Sn 28%"}, {"frequency_cm-1": 79, "symmetry": "A1 (∥ c)", "relative_intensity": 1, "raman_active": true, "kinetic_energy": "Sn 47%, In 38%"}, {"frequency_cm-1": 85, "symmetry": "E (⊥ c)", "relative_intensity": 7, "raman_active": true, "kinetic_energy": "In 67%, Sn 16%, F 16%"}, {"frequency_cm-1": 113, "symmetry": "E (⊥ c)", "relative_intensity": 23, "raman_active": true, "kinetic_energy": "F 90%"}, {"frequency_cm-1": 133, "symmetry": "A1 (∥ c)", "relative_intensity": 7, "raman_active": true, "kinetic_energy": "F 33%, In 31%, Sc 27%"}, {"frequency_cm-1": 171, "symmetry": "A2", "relative_intensity": null, "raman_active": false, "kinetic_energy": "F 100%"}, {"frequency_cm-1": 192, "symmetry": "E (⊥ c)", "relative_intensity": 0, "raman_active": true, "kinetic_energy": "F 91%"}, {"frequency_cm-1": 207, "symmetry": "A1 (∥ c)", "relative_intensity": 5, "raman_active": true, "kinetic_energy": "F 80%, Sc 18%"}, {"frequency_cm-1": 245, "symmetry": "E (⊥ c)", "relative_intensity": 13, "raman_active": true, "kinetic_energy": "F 64%, Sc 34%"}, {"frequency_cm-1": 305, "symmetry": "E (⊥ c)", "relative_intensity": 45, "raman_active": true, "kinetic_energy": "F 90%"}, {"frequency_cm-1": 344, "symmetry": "E (⊥ c)", "relative_intensity": 1, "raman_active": true, "kinetic_energy": "F 92%", "motion": "stretches Sc–F"}, {"frequency_cm-1": 369, "symmetry": "A1 (∥ c)", "relative_intensity": 11, "raman_active": true, "kinetic_energy": "F 85%"}, {"frequency_cm-1": 407, "symmetry": "A1 (∥ c)", "relative_intensity": 14, "raman_active": true, "kinetic_energy": "F 74%, Sc 25%", "motion": "stretches Sc–F"}, {"frequency_cm-1": 456, "symmetry": "E (⊥ c)", "relative_intensity": 100, "raman_active": true, "kinetic_energy": "F 57%, Sc 42%", "motion": "stretches Sc–F"}, {"frequency_cm-1": 518, "symmetry": "A1 (∥ c)", "relative_intensity": 24, "raman_active": true, "kinetic_energy": "F 91%", "motion": "stretches Sc–F"}]}, "structure": {"cell": {"a": 5.982, "c": 4.807}, "sites": [["Sc", "1a", 0, 0, 0], ["In", "1b", "1/3", "2/3", 0.4443], ["Sn", "1c", "2/3", "1/3", 0.9313], ["F", "3d", 0.1602, 0.8398, 0.7777], ["F", "3d", 0.8257, 0.1743, 0.2154]], "relaxed_in": "r²SCAN+rVV10", "starting_structure": "a calculated one from the Alexandria database"}, "ground_state": {"method": "r²SCAN+rVV10", "program": "dft", "energy_above_hull_meV_per_atom": 104, "magnetic_order": "none"}, "notes_on_the_results": {"notes": ["The Born charges, as means over directions and each element's atoms, are 3.90 for Sc, 1.92 for In, 2.89 for Sn and −1.45 for F. A line's dipole needn't follow from the mean Born charges, since their principal values run from 2.90 to 4.40 for Sc and from −2.53 to −0.74 for F.", "The polar mode at 39 cm⁻¹ is so soft that a small error in the forces would move it far.", "The lowest vibration at Γ, at 29 cm⁻¹, is too near zero to tell whether the crystal would distort.", "The remaining notes are on the crystal's structure and ground state.", "The crystal's relaxation began in space group P3 with 9 atoms in the primitive cell, and ended within 0.03 Å of the higher symmetry of space group P3m1."]}, "run_times": {"this_property": ["r²SCAN+rVV10 finite-difference Γ-point phonons with their ground state (9 atoms, 80 k-points): 71 s on 16 vCPUs (Intel Xeon).", "r²SCAN DFPT permittivity and Born charges with their ground state (9 atoms, 80 k-points, further k-points of its own for the field's response): 15 s on 16 vCPUs (Intel Xeon).", "Together these used 23 vCPU-minutes."]}}